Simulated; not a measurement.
{"formula": "TlAcSe2", "space_group": "R-3m", "property": "effective masses", "method": {"name": "r²SCAN+rVV10 without spin–orbit coupling or phonons, as the bare bands' conductivity masses, averaged over each edge's carriers at 300 K", "program": "The DFT code and BoltzTraP2 26.3.1", "known_error": "Without spin–orbit coupling, masses in compounds of Tl, Pb, Bi, Po or At can be far off, and in our tests on two lead chalcogenides were about four times the measured ones or more."}, "notes": ["A carrier's mass is the harmonic mean over directions.", "The distance to the next band is the least at one k-point, among the states within 0.1 eV of the edge.", "Spin–orbit coupling on its heavy atoms can change the masses markedly.", "Coordinates of k are in the reciprocal axes of the conventional cell.", "The remaining notes are on the crystal's structure and ground state.", "The gap in r²SCAN+rVV10 is typically 20 to 30% too narrow, by our tests."], "caution": "Some of these results are doubtful; see the notes after them.", "structure": {"cell": {"a": 4.541, "c": 22.724}, "sites": [["Tl", "3a", 0, 0, 0], ["Ac", "3b", 0, 0, 0.5], ["Se", "6c", 0, 0, 0.2406]], "relaxed_in": "r²SCAN+rVV10", "starting_structure": "a calculated one from the Alexandria database"}, "values": {"electron_mass_mₑ": 0.83, "electron_masses_by_direction_mₑ": {"in the ab plane": 0.68, "along c": 1.5}, "electron_density_of_states_mass_mₑ": 2.5, "effective_density_of_conduction_states_at_300_K_per_cm3": 9.9e+19, "conduction_bottom_at": "zone-boundary point k = (0, 0.5, 1)", "distance_to_the_next_conduction_band_eV": 0.48, "hole_mass_mₑ": 0.37, "hole_masses_by_direction_mₑ": {"in the ab plane": 0.45, "along c": 0.27}, "hole_density_of_states_mass_mₑ": 0.36, "effective_density_of_valence_states_at_300_K_per_cm3": 5.4e+18, "valence_top_at": "zone-boundary point k = (0, 0, 1.5)", "distance_to_the_next_valence_band_eV": 0.94}, "ground_state": {"method": "r²SCAN+rVV10", "program": "dft", "energy_above_hull_meV_per_atom": 30, "magnetic_order": "none"}, "notes_on_the_results": {"notes": ["HSE06 puts the conduction bottom at zone-boundary point k = (0, 0, 1.5), so the electrons' masses may differ from these."]}, "run_times": {"this_property": ["r²SCAN+rVV10 single point with band energies, 4 runs (4 atoms, 64 k-points): from 21 s (bands at 47 k-points) to 39 s (bands at 262 k-points) on 4 vCPUs (Intel Xeon), summing to 1.9 min.", "r²SCAN+rVV10 single point with band energies, 2 runs (4 atoms, 64 k-points, bands at 320 k-points): 14 to 17 s each on 16 vCPUs (Intel Xeon).", "BoltzTraP2, band interpolation and Boltzmann transport (4 atoms, 2 bands, 580 irreducible k-points): 22 s on 4 vCPUs (AMD EPYC).", "Together these used 17 vCPU-minutes."]}}